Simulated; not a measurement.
{"formula": "LaCoSn5", "space_group": "P4/mmm", "property": "magnetic ground state among collinear orders", "method": {"name": "r²SCAN", "program": "dft", "known_error": "On metals of V to Ni other than oxides and halides in our tests, it told rightly whether a magnet has a net moment or is an antiferromagnet in 82 of 96, made strong magnets' net moments 14% too large on average, and gave moments to 13 of 22 that have no magnetic order. Its competing phases and elements may have used any of our builds. Put on one zero, their energies agreed within 0.13 meV per atom in nine of ten, but about one magnetic run in fifty ended in another state."}, "notes": ["The moments are spins alone, and a site's is that within a sphere whose radius is about 0.4 of its atom's shortest bond.", "The values with spin–orbit coupling rest on a further run, with no atom moved and the spins started along c. All the others leave it out.", "r²SCAN puts the magnetic metals Cr, Fe and Co too low in energy beside many of their compounds, so one that has been made can seem unstable, most of all where that element is among its competing phases. r²SCAN puts grey tin, the reference for Sn, about 0.1 eV per atom too far below white tin, the metal (against the real difference in Mehl et al., arXiv:2010.07168). So a metal's formation energy can be about 0.1 eV too high for each Sn atom, as our fit to measured intermetallics also finds, with a wide scatter. That changes its energy above the hull only where elemental Sn is a competing phase.", "Plain r²SCAN's moments in the antiferromagnetic metals that we tested were about right where the measured ones are large, but 1 to 2 μB too high where those are about 2 μB or less. Plain r²SCAN also gives moments, small or large, to many metals that have no magnetic order."], "caution": "Some of these results are doubtful; see the notes after them.", "structure": {"cell": {"a": 4.642, "c": 7.865}, "sites": [["La", "1a", 0, 0, 0], ["Co", "1b", 0, 0, 0.5], ["Sn", "1c", 0.5, 0.5, 0], ["Sn", "4i", 0, 0.5, 0.313]], "relaxed_in": "r²SCAN", "starting_structure": "a calculated one from the Alexandria database"}, "values": {"magnetic_order": "antiferromagnetic", "kind_of_order_is_decided_in_this_method": true, "net_moment_μB_per_formula_unit": 0.0, "site_moments_μB": {"Co": [1.02, -1.02]}, "with_spin_orbit": {"sizes_of_spin_moments_μB": {"Co": 1.1}}, "without_it_on_the_same_k_points": {"sizes_of_spin_moments_μB": {"Co": 1.1}}, "list_of_orders": [{"order": "the ground state's order (spins opposed in half of the Co–Co pairs at 4.64 Å and none at 7.86 Å)", "energy_meV_per_magnetic_atom": -18.0}, {"order": "spins opposed in all of the Co–Co pairs at 4.64 Å and none at 7.86 Å", "energy_meV_per_magnetic_atom": -3.9}, {"order": "spins opposed in all of the Co–Co pairs at 4.64 Å and all at 7.86 Å", "energy_meV_per_magnetic_atom": -0.4}, {"order": "parallel spins (0.8 μB on Co)", "energy_meV_per_magnetic_atom": 0}]}, "ground_state": {"method": "r²SCAN", "program": "dft", "energy_above_hull_meV_per_atom": 85}, "notes_on_the_results": {"notes": ["By their coarse meshes of k-points, the list's energies can be several meV off.", "Spins are opposed in half of the Co–Co pairs at 4.64 Å and in all at 6.56 Å. The spins form alternating (100) layers, 4.6 Å apart.", "This is the lowest state found from seven collinear starts. The list's distances and energies, per Co, are from rougher runs with fewer k-points, on the structure relaxed from parallel spins. With the two compared states relaxed and with the full k-points, this state lies 14.3 meV per Co below parallel spins. The list leaves out further states, from +13.2 up."]}}